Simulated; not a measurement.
{"formula": "KYZnCl6", "space_group": "P-31c", "property": "spin–orbit splittings at the band edges", "method": {"name": "r²SCAN with spin–orbit coupling", "program": "dft", "known_error": "In our tests on 11 semiconductors with no atom heavier than tellurium, r²SCAN's split-off energies were typically 5% under the measured ones (in Carrier and Wei, arXiv:cond-mat/0403409), while its gaps are usually too narrow, and its spin splittings have had only one test against measurement (Sakano et al., arXiv:1205.3005)."}, "notes": ["The bands, and so the gap, were made self-consistent with spin–orbit coupling, with no atom moved.", "The crystal has an inversion, which with time reversal keeps every level twofold, so no band's spins are split.", "The remaining notes are on the crystal's structure and ground state.", "The gap of a halide in r²SCAN+rVV10 is typically 25 to 35% too narrow, by our tests."], "values": {"r²SCAN_gap_without_the_coupling_eV": 5.04, "r²SCAN_gap_with_the_coupling_eV": 5.02, "valence_top_at": "Γ", "conduction_bottom_at": "Γ", "valence_spin_splitting_meV": 0, "valence_spin_splitting_coefficient_α_eV_Å": 0, "conduction_spin_splitting_meV": 0, "conduction_spin_splitting_coefficient_α_eV_Å": 0}, "structure": {"cell": {"a": 6.63, "c": 13.246}, "sites": [["K", "2b", 0, 0, 0], ["Y", "2c", "1/3", "2/3", 0.25], ["Zn", "2d", "2/3", "1/3", 0.25], ["Cl", "12i", 0.0195, 0.3793, 0.6405]], "relaxed_in": "r²SCAN+rVV10", "starting_structure": "a calculated one from the Alexandria database"}, "ground_state": {"method": "r²SCAN+rVV10", "program": "dft", "energy_above_hull_meV_per_atom": 38, "magnetic_order": "none"}, "notes_on_the_results": {"notes": ["Without the coupling, neither edge is a threefold level that lies clear of the other bands, so no split-off energy is given."]}, "run_times": {"this_property": ["r²SCAN single point, 2 runs (18 atoms): 19 s (32 k-points) and 26 s (108 k-points) on 4 vCPUs (Intel Xeon).", "r²SCAN single point with band energies (18 atoms, 32 k-points, bands at 30 k-points): 6 s on 16 vCPUs (Intel Xeon).", "r²SCAN single point with band energies (18 atoms, 32 k-points, bands at 3 k-points): 17 s on 4 vCPUs (Intel Xeon).", "r²SCAN+SOC single point with band energies (18 atoms, 32 k-points, with a search for the band edges over many further k-points): 22 s on 16 vCPUs (Intel Xeon).", "Together these used 12 vCPU-minutes."]}}